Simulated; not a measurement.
{"formula": "C3H10CaCl2N2O4", "space_group": "P-1", "property": "Seebeck coefficient against doping and temperature", "of": {"carriers": "electrons"}, "method": {"name": "Boltzmann equation at a constant relaxation time, on HSE06's bands with spin–orbit coupling, as our own script fitted them to its levels and r²SCAN's", "program": "The DFT code and BoltzTraP2 26.3.1", "known_error": "In our only tests with gaps over 1 eV in r²SCAN, on three oxides and TiCoSb, whose gaps reach 2.2 eV, it fell short of all 14 measured coefficients, typically by a third."}, "notes": ["BoltzTraP2 interpolated the bands from 110 k-points that symmetry leaves distinct, and misses further points near the edges by about 2 meV.", "Each mass is that of one parabolic band with as many electrons and the same conductivity or Seebeck coefficient.", "The values without an axis are for grains of all orientations side by side. In so low a symmetry the axes are the conductivity's principal ones, which are found anew at each doping and temperature.", "While one sign of carrier conducts, the coefficient depends on how the relaxation time changes with energy, and not on its length. The second set of values has scattering in proportion to the density of states, which in doped crystals missed measurements by more, nearly always falling short, and sometimes had the wrong sign.", "Doping only moves the Fermi level in the static crystal's bands, which is crude at 10²¹ per cm³. Phonon drag and polarons are left out, and whether the crystal can be so doped or so heated isn't calculated.", "The remaining notes are on the crystal's structure and ground state.", "The gap in r²SCAN+rVV10 is typically 20 to 30% too narrow, by our tests."], "caution": "Some of these results are doubtful; see the notes after them.", "values": {"net_doping_per_cm3": [1e+18, 1e+19, 1e+20, 1e+21], "seebeck_coefficient_microvolt_per_K": {"300 K": [-709, -511, -313, -117], "600 K": [-766, -568, -370, -173], "900 K": [-797, -599, -400, -202]}, "seebeck_coefficient_with_scattering_by_density_of_states_microvolt_per_K": {"300 K": [-670, -472, -277, -101], "600 K": [-755, -557, -359, -170], "900 K": [-804, -607, -410, -218]}, "seebeck_coefficient_by_axis_microvolt_per_K": {"best conducting": {"300 K": [-711, -512, -314, -116], "600 K": [-764, -566, -367, -169], "900 K": [-794, -596, -397, -199]}, "second": {"300 K": [-700, -502, -304, -112], "600 K": [-766, -568, -370, -176], "900 K": [-798, -600, -402, -203]}, "third": {"300 K": [-729, -531, -334, -139], "600 K": [-784, -585, -387, -186], "900 K": [-812, -614, -415, -216]}}, "conductivity_over_relaxation_time_1e18_per_ohm_m_s": {"300 K": [0.0038, 0.038, 0.37, 3.0], "600 K": [0.0025, 0.025, 0.25, 2.2], "900 K": [0.002, 0.02, 0.19, 1.8]}, "conductivity_over_relaxation_time_by_axis_1e18_per_ohm_m_s": {"best conducting": {"300 K": [0.0069, 0.069, 0.68, 5.6], "600 K": [0.0046, 0.046, 0.45, 4.0], "900 K": [0.0035, 0.035, 0.35, 3.2]}, "second": {"300 K": [0.0035, 0.035, 0.34, 2.7], "600 K": [0.0023, 0.023, 0.22, 2.0], "900 K": [0.0018, 0.018, 0.18, 1.6]}, "third": {"300 K": [0.00087, 0.0087, 0.086, 0.77], "600 K": [0.00068, 0.0068, 0.067, 0.62], "900 K": [0.00057, 0.0057, 0.057, 0.53]}}, "fermi_level_above_the_conduction_band_bottom_eV": {"300 K": [-0.16, -0.1, -0.04, 0.03], "600 K": [-0.37, -0.25, -0.13, 0.0], "900 K": [-0.6, -0.42, -0.24, -0.05]}, "conductivity_mass_in_electron_masses": {"300 K": [7.5, 7.5, 7.6, 9.3], "600 K": [11, 11, 11, 13], "900 K": [14, 14, 15, 16]}, "seebeck_mass_in_electron_masses": {"300 K": [5.3, 5.3, 5.2, 4.4], "600 K": [4.1, 4.1, 4.1, 3.8], "900 K": [3.5, 3.5, 3.5, 3.3]}, "highest_power_factor_over_relaxation_time_1e10_W_per_m_K2_s": {"300 K": 5.2, "600 K": 6.6, "900 K": 7.2}, "doping_at_that_power_factor_per_cm3": {"300 K": 4e+20, "600 K": 8e+20, "900 K": 1e+21}, "seebeck_coefficient_at_that_power_factor_microvolt_per_K": {"300 K": -188, "600 K": -189, "900 K": -202}, "gap_of_these_bands_eV": 6.67}, "structure": {"cell": {"a": 5.812, "b": 7.642, "c": 11.436, "alpha": 72.19, "beta": 80.92, "gamma": 87.77}, "sites": [["Ca", "1a", 0, 0, 0], ["Ca", "1h", 0.5, 0.5, 0.5], ["C", "2i", 0.0362, 0.7211, 0.704], ["C", "2i", 0.1356, 0.1944, 0.2161], ["C", "2i", 0.2123, 0.5848, 0.7602], ["O", "2i", 0.0971, 0.1792, 0.115], ["O", "2i", 0.1913, 0.6359, 0.3966], ["O", "2i", 0.3149, 0.1011, 0.8382], ["O", "2i", 0.3329, 0.5063, 0.6913], ["N", "2i", 0.2397, 0.5529, 0.8773], ["N", "2i", 0.3278, 0.1315, 0.2626], ["H", "2i", 0.0553, 0.3424, 0.3492], ["H", "2i", 0.0469, 0.696, 0.4189], ["H", "2i", 0.1372, 0.8361, 0.6348], ["H", "2i", 0.1489, 0.6245, 0.9302], ["H", "2i", 0.2102, 0.6626, 0.3064], ["H", "2i", 0.2907, 0.1531, 0.7517], ["H", "2i", 0.3483, 0.1348, 0.3484], ["H", "2i", 0.369, 0.4677, 0.9095], ["H", "2i", 0.4476, 0.0646, 0.2172], ["H", "2i", 0.4373, 0.1766, 0.8496], ["Cl", "2i", 0.2681, 0.7126, 0.1096], ["Cl", "2i", 0.2835, 0.1664, 0.5562]], "relaxed_in": "r²SCAN+rVV10", "starting_structure": "a measured one from the Crystallography Open Database"}, "ground_state": {"method": "r²SCAN+rVV10", "program": "dft", "energy_above_hull_meV_per_atom": 90, "magnetic_order": "none"}, "notes_on_the_results": {"notes": ["The electrons are so heavy that they may hop rather than move in bands, which the calculation assumes.", "The bands are r²SCAN's, corrected by a fit to HSE06's own levels at 49 k-points. Near the edges the fit misses a point that is left out of it by about 20 meV, on average.", "The bands have a gap of 6.67 eV, against a gap of 5.55 eV in r²SCAN with spin–orbit coupling.", "Within 0.3 eV of their bottom, the conduction bands have minima at the zone-boundary point k = (0.5, −0.5, 0) (one valley), at the zone-boundary point k = (0.5, 0.5, 0.5) (one valley, 0.10 eV higher) and at the zone-boundary point k = (0.5, 0, 0.5) (one valley, 0.21 eV higher). Here k is in the reciprocal axes of the conventional cell. Near the valence band's top the fit misses one of HSE06's own levels by 63 meV. Valleys with a barrier of under 15 meV between them count as one.", "The highest power factor is sought among the dopings of 10¹⁷ to 10²¹ per cm³ that give the coefficient the carriers' own sign, and leave the Fermi level within 0.5 eV of the gap. At 900 K it is still rising at one of those limits.", "The remaining notes are on the crystal's structure and ground state.", "Its volume ends 6% smaller than in the measured structure from which it began. The calculation leaves out thermal and zero-point expansion."]}, "run_times": {"this_property": ["r²SCAN single point, 2 runs (44 atoms): 9 s (24 k-points) and 18 s (90 k-points) on 16 vCPUs (AMD EPYC).", "r²SCAN single point with band energies, 3 runs (44 atoms, 24 k-points): from 11 s (bands at 15 k-points) to 30 s (bands at 109 k-points) on 16 vCPUs (AMD EPYC), summing to 61 s.", "r²SCAN+SOC single point with band energies, 4 runs (44 atoms, 24 k-points): from 59 s (bands at 7 k-points) to 2.6 min (bands at 76 k-points) on 16 vCPUs (Intel Xeon), summing to 6.1 min.", "Gaussian-process model of a hybrid's correction to the bands, 4 runs: 1 to 2 s each on 4 vCPUs (AMD EPYC), summing to 7 s.", "HSE06+SOC single point with band energies, 4 runs (44 atoms, 12 k-points, light settings): from 1.7 min (bands at 12 k-points) to 2.1 min (bands at 9 k-points) on 32 vCPUs (Intel Xeon), summing to 7.8 min.", "BoltzTraP2, band interpolation and Boltzmann transport (44 atoms, 26 bands, 110 irreducible k-points): 6 s on 4 vCPUs (AMD EPYC).", "BoltzTraP2, band interpolation and search for valleys (44 atoms, 26 bands, 110 irreducible k-points): 2 s on 4 vCPUs (AMD EPYC).", "Together these used 6.2 vCPU-hours."]}}